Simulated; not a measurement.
{"formula": "Ca3Pt4Zn7", "space_group": "C2/m", "property": "optical response and colour of a metal", "method": {"name": "r²SCAN", "program": "dft", "known_error": "In our tests on 21 metals, its reflectance near 633 nm missed the measured one by 4 percentage points in the median, but by 19 to 28 in copper, TiN and AuAl₂, and in an earlier test by 38 in VN."}, "notes": ["The spectrum is that of independent particles, without local fields or spin–orbit coupling. The free electrons' damping isn't calculated, but taken as 0.1 eV. The transitions between bands are smeared by 0.1 eV, and their lifetimes, which would smooth peaks and dips, are left out.", "A reflectance is a flat surface's at normal incidence, and the colour is that of its mirror reflection in daylight. They and ε are means over polarisations. The film is free-standing and has that mean ε, and the sunlight is AM1.5G. The sphere is far smaller than the wavelength, and a value for a range is a mean over photon energy.", "The lowest plasmon is taken as the first energy at which ε₁ rises through zero with an ε₂ under 2, or under 5 if that zero is sharp. The strongest peak of energy loss can lie far higher. Over 8 eV ε₁ often grazes zero, so the plasmon can be many eV wide, and another zero could have counted. Its energy hasn't been tested against measurement."], "values": {"unscreened_plasma_energy_of_free_electrons_eV": 4.0, "least_unscreened_plasma_energy_over_polarisations_eV": 3.24, "polarisation_of_plasmon_and_onset": "in the direction in which the crystal conducts best", "lowest_plasmon_eV": 11.91, "interband_onset_eV": null, "reflectance_percent": {"450 nm": 55, "550 nm": 66, "633 nm": 72, "650 nm": 72}, "permittivity_at_633_nm": {"ε1": -14, "ε2": 15}, "interband_ε2": {"0.5 eV": 105, "0.75 eV": 57, "1 eV": 48, "1.25 eV": 39, "1.5 eV": 29, "2 eV": 14, "3 eV": 8.7, "5 eV": 4.3}, "plasmonic_quality_−ε1/ε2_at_633_nm": 0.96, "colour_CIELAB": {"L*": 85, "a*": 1, "b*": 10, "C*": 10}, "sunlight_absorbed_by_an_opaque_piece_percent": 31, "daylight_through_a_10_nm_film_percent": 32, "width_of_hyperbolic_range_eV": 0.0, "absorption_of_a_small_sphere_in_water_um2_per_um3": {"400 to 700 nm": 22, "700 to 1350 nm": 3.6}, "mean_interband_ε2_from_800_to_2500_nm": 50}, "structure": {"cell": {"a": 15.493, "b": 4.287, "c": 9.301, "beta": 124.72}, "sites": [["Ca", "2a", 0, 0, 0], ["Ca", "4i", 0.3017, 0, 0.2973], ["Pt", "4i", 0.1158, 0, 0.8292], ["Pt", "4i", 0.3337, 0, 0.7085], ["Zn", "2c", 0, 0, 0.5], ["Zn", "4i", 0.1445, 0, 0.4185], ["Zn", "4i", 0.3209, 0, 0.974], ["Zn", "4i", 0.4981, 0, 0.7112]], "relaxed_in": "r²SCAN", "starting_structure": "a calculated one from the Alexandria database"}, "ground_state": {"method": "r²SCAN", "program": "dft", "energy_above_hull_meV_per_atom": 27, "magnetic_order": "none"}, "notes_on_the_results": {"notes": ["The free electrons' plasma energy is 4.00 eV (5.0 along b, 3.6 nearly perpendicular to the bc plane and 3.2 at 6° from c). The plasmon is given for light polarised in the direction in which the crystal conducts best. That polarisation's ε₁ first rises through zero at 7.03 eV, but with an ε₂ of 2.8 that is too damped to count as a plasmon. With such a loss a zero counts only if its width is under a fifth of its energy, and this one's width is 2.22 eV. The lowest zero that is sharp, or has little loss, is the plasmon at 11.91 eV.", "For light polarised in the direction in which the crystal conducts best, the ε₂ of the transitions between bands is already over 1 at 0.3 eV, the lowest energy that is looked at, so no onset is given. A clear window, in which it stays under 1 just above the plasmon, is looked for only where the plasmon lies under 5 eV.", "At 633 nm, depending on the polarisation, the reflectance runs from 69 to 73%, a contrast of 4 points.", "The absorption of a small sphere of it in water has no strong, clear peak between 0.5 and 5 eV, but rises to 104 μm² per μm³ by 5 eV. The sphere's plasmon needs ε₁ near −3.5 and a small ε₂.", "From 6.86 eV to 8 eV, the highest that is looked at, ε₁ is negative for one polarisation and positive for another. But to count as hyperbolic it has to be larger in size than ε₂ in both, and no such range is 0.05 eV wide. Within that stretch it comes nearest at 7.04 eV, where ε is −0.28 + 2.6i at 51° from c and 0.29 + 2.7i at 16° from a."]}, "run_times": {"this_property": ["r²SCAN single point with independent-particle optics (14 atoms, 240 k-points, 120-point k-mesh for the optics, 205 bands, k·p interpolation between the k-points): 78 s on 16 vCPUs (AMD EPYC)."]}}